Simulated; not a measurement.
{"formula": "PrBi2O4Br", "space_group": "P4/mmm", "property": "Bader charges", "method": {"name": "r²SCAN, with Bader's analysis of the density", "program": "our DFT code", "known_error": "In our tests on ten compounds of lanthanides with 4f in the core, our DFT code's charge on the lanthanide was 0.03 to 0.08 e higher than VASP's, and no other element's differed by more."}, "notes": ["A Bader charge is not an oxidation state: in a salt it's usually smaller, and in an alloy it also counts how the atoms share the space.", "Our own script averages the atoms' charges, and gives any maximum of the density on a bond between two like atoms of a non-metal or metalloid to those atoms.", "The values leave out spin–orbit coupling.", "The remaining notes are on the crystal's structure and ground state.", "Pr is calculated as trivalent, with its 4f electrons held in the core, so their moment and levels are left out. Its PAW file is pslibrary's, regenerated with an added f projector that was set by agreement with VASP.", "Pr's filled 4f level can really lie above the anions' bands, and narrow the gap greatly.", "The gap in r²SCAN is typically 20 to 30% too narrow, by our tests.", "With spin–orbit coupling a gap in r²SCAN is usually too narrow, so it needn't be nearer the real one than the gap without.", "The ground state's values with spin–orbit coupling are our DFT code's without it, plus the changes that VASP finds in r²SCAN, since our DFT code can't add it with our PAW files that hold 4f electrons in the core."], "caution": "The crystal's structure or ground state is in some doubt; see the notes after the results.", "values": {"mean_charges_e": {"Pr": 2.26, "Bi": 1.87, "O": -1.32, "Br": -0.72}, "mean_basin_volumes_Å3": {"Pr": 16.4, "Bi": 20.6, "O": 13.9, "Br": 33.8}}, "structure": {"cell": {"a": 3.96, "c": 9.371}, "sites": [["Pr", "1a", 0, 0, 0], ["Bi", "2h", 0.5, 0.5, 0.2731], ["O", "4i", 0, 0.5, 0.1592], ["Br", "1b", 0, 0, 0.5]], "relaxed_in": "r²SCAN", "starting_structure": "a measured one from the Crystallography Open Database"}, "ground_state": {"method": "r²SCAN", "program": "our DFT code", "energy_above_hull_meV_per_atom": 0, "magnetic_order_without_4f_moments": "none"}, "notes_on_the_results": {"notes": ["The remaining notes are on the crystal's structure and ground state.", "The ground state's band edges weren't searched for again with spin–orbit coupling, so its gap with that may be too wide."]}, "run_times": {"this_property": ["Our DFT code, r²SCAN single point with Bader charges (8 atoms, 256 k-points): 13 s on 4 vCPUs (AMD EPYC)."]}}